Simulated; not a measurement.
{"material": "amorphous Sr₀.₇Dy₀.₃O₁.₁₅ on 4H-SiC", "family": "amorphous insulators on GaN and silicon carbide", "design": {"channel": "4H-SiC", "host": "Sr", "guest": "Dy", "share": 0.3, "nitrogen": 0}, "what": "one periodic stack of amorphous Sr₀.₇Dy₀.₃O₁.₁₅ and 4H-SiC(0001), with two interfaces", "formula": "Dy12Sr28C120H24O58Si120", "method": "Quenched from the melt with the learned potential PET-MAD, and partly relaxed in r²SCAN (our DFT code) with the channel's inner planes held. The barriers use this stack's line-up, HSE06 edges for the channel, and dielectric-dependent PBE0 edges for the vibrating glass. The channel is two mirrored halves, whose backs are capped with hydrogen and face each other across a gap.", "check_against_measurements": {"summary": "Barriers for holes were compared with 18 photoemission values from three groups, mostly of simple oxides on GaN. A change of insulator within one group's values was 0.63 eV off, against 1.03 eV for predicting no change, but among the metal oxides alone it was hardly better than predicting no change. Barriers for electrons failed the same check (1.6 eV off, no better than no change), and oxynitrides, the interface's own dipole and the other properties are unchecked.", "properties": {"barrier for holes": {"bar": "missed, with an error in a change of 0.63 eV, where 0.5 was allowed and predicting no change gives 1.03", "least_change_taken_as_resolved": "0.65 eV"}}, "failed": {"barrier for electrons": "an error in a change of 1.63 eV, against a bar of 0.50 and 1.60 for predicting no change"}}, "known_limit": "Against 12 measured cases on GaN and SiC, ten of this method's conduction edges were within about 0.8 eV, as often high as low. MgO's was about 3 eV too low, and that of an oxide of Al and Ti 1.5 eV too high. So a change in the barrier for electrons between insulators was no better than predicting none. Where our DFT code holds a lanthanide's 4f shell in the core, it uses pslibrary's PAW files with an added f projector. That projector was set by agreement with VASP, so a repeat in VASP isn't wholly independent.", "caveats": ["The learned potential treated Dy as Y. DFT has Dy with its 4f shell in the core, so the edges leave out any 4f levels.", "By our own rule, a cell is partly crystallised if its cations' strongest Bragg peak is over half a perfect crystal's. Glassy ones have 0.15 to 0.4 of it, and some lie between.", "The hybrid's gaps of these glasses can miss those of real films by about 2 eV either way. Silica's is 9.9 eV against a measured 8.9 (Afanas'ev and Stesmans, 2000), and MgO's barriers on GaN are 2.3 eV for holes and 0.1 for electrons, against a measured 1.2 and 2.8 (Supardan and colleagues, 2019)."], "quench_ps": 13.8, "partly_crystallised": false, "strongest_bragg_peak_of_the_cations": 0.316, "barriers_ev": {"electrons": -1.127, "holes": 2.445}, "r2scan_gap_at_one_k_point_ev": 1.222, "largest_force_left_ev_angstrom": 0.135, "structure_from_learned_potential": {"lattice_angstrom": [[9.228, 5.328, 0.0], [-9.228, 5.328, 0.0], [0.0, 0.0, 48.609]], "sites_fractional": [["Si", 0.9983, 0.4998, 0.5656], ["Si", 0.1654, 0.8322, 0.5651], ["Si", 0.9978, 0.0039, 0.5661], ["Si", 0.1677, 0.3398, 0.5637], ["Si", 0.3356, 0.6717, 0.5656], ["Si", 0.3283, 0.1644, 0.5658], ["Si", 0.5005, 0.4998, 0.5637], ["Si", 0.668, 0.8351, 0.5646], ["Si", 0.505, 0.0044, 0.5657], ["Si", 0.6644, 0.3316, 0.5634], ["Si", 0.8315, 0.668, 0.5558], ["Si", 0.8321, 0.166, 0.5635], ["C", 0.1649, 0.6658, 0.5519], ["C", 0.3325, 0.9998, 0.5522], ["C", 0.1645, 0.1678, 0.5517], ["C", 0.3359, 0.5047, 0.551], ["C", 0.5018, 0.836, 0.5515], ["C", 0.4966, 0.3306, 0.5512], ["C", 0.6652, 0.6677, 0.5498], ["C", 0.8337, 0.9999, 0.5509], ["C", 0.6674, 0.1685, 0.5502], ["C", 0.8331, 0.5006, 0.5507], ["C", 0.9998, 0.837, 0.5515], ["C", 0.9987, 0.3359, 0.551], ["Si", 0.1669, 0.6663, 0.5128], ["Si", 0.3337, 0.0, 0.513], ["Si", 0.1662, 0.1669, 0.5127], ["Si", 0.3336, 0.5009, 0.5124], ["Si", 0.5001, 0.8341, 0.5127], ["Si", 0.4982, 0.3316, 0.5124], ["Si", 0.6655, 0.6669, 0.511], ["Si", 0.8335, 0.0003, 0.5123], ["Si", 0.6661, 0.1662, 0.512], ["Si", 0.8336, 0.4992, 0.5113], ["Si", 0.0009, 0.8353, 0.5117], ["Si", 1.0, 0.3341, 0.5123], ["C", 0.1667, 0.5, 0.4991], ["C", 0.3333, 0.8333, 0.4991], ["C", 0.1667, 1.0, 0.4991], ["C", 0.3333, 0.3333, 0.4991], ["C", 0.5, 0.6667, 0.4991], ["C", 0.5, 0.1667, 0.4991], ["C", 0.6667, 0.5, 0.4991], ["C", 0.8333, 0.8333, 0.4991], ["C", 0.6667, 1.0, 0.4991], ["C", 0.8333, 0.3333, 0.4991], ["C", 0.0, 0.6667, 0.4991], ["C", 0.0, 0.1667, 0.4991], ["Si", 0.1667, 0.5, 0.4602], ["Si", 0.3333, 0.8333, 0.4602], ["Si", 0.1667, 1.0, 0.4602], ["Si", 0.3333, 0.3333, 0.4602], ["Si", 0.5, 0.6667, 0.4602], ["Si", 0.5, 0.1667, 0.4602], ["Si", 0.6667, 0.5, 0.4602], ["Si", 0.8333, 0.8333, 0.4602], ["Si", 0.6667, 1.0, 0.4602], ["Si", 0.8333, 0.3333, 0.4602], ["Si", 0.0, 0.6667, 0.4602], ["Si", 0.0, 0.1667, 0.4602], ["C", 0.1667, 0.6667, 0.4472], ["C", 0.3333, 0.0, 0.4472], ["C", 0.1667, 0.1667, 0.4472], ["C", 0.3333, 0.5, 0.4472], ["C", 0.5, 0.8333, 0.4472], ["C", 0.5, 0.3333, 0.4472], ["C", 0.6667, 0.6667, 0.4472], ["C", 0.8333, 0.0, 0.4472], ["C", 0.6667, 0.1667, 0.4472], ["C", 0.8333, 0.5, 0.4472], ["C", 0.0, 0.8333, 0.4472], ["C", 0.0, 0.3333, 0.4472], ["Si", 0.1667, 0.6667, 0.4084], ["Si", 0.3333, 0.0, 0.4084], ["Si", 0.1667, 0.1667, 0.4084], ["Si", 0.3333, 0.5, 0.4084], ["Si", 0.5, 0.8333, 0.4084], ["Si", 0.5, 0.3333, 0.4084], ["Si", 0.6667, 0.6667, 0.4084], ["Si", 0.8333, 0.0, 0.4084], ["Si", 0.6667, 0.1667, 0.4084], ["Si", 0.8333, 0.5, 0.4084], ["Si", 0.0, 0.8333, 0.4084], ["Si", 0.0, 0.3333, 0.4084], ["C", 1.0, 0.5, 0.3955], ["C", 0.1667, 0.8333, 0.3955], ["C", 0.0, 0.0, 0.3955], ["C", 0.1667, 0.3333, 0.3955], ["C", 0.3333, 0.6667, 0.3955], ["C", 0.3333, 0.1667, 0.3955], ["C", 0.5, 0.5, 0.3955], ["C", 0.6667, 0.8333, 0.3955], ["C", 0.5, 1.0, 0.3955], ["C", 0.6667, 0.3333, 0.3955], ["C", 0.8333, 0.6667, 0.3955], ["C", 0.8333, 0.1667, 0.3955], ["Si", 1.0, 0.5, 0.3566], ["Si", 0.1667, 0.8333, 0.3566], ["Si", 0.0, 0.0, 0.3566], ["Si", 0.1667, 0.3333, 0.3566], ["Si", 0.3333, 0.6667, 0.3566], ["Si", 0.3333, 0.1667, 0.3566], ["Si", 0.5, 0.5, 0.3566], ["Si", 0.6667, 0.8333, 0.3566], ["Si", 0.5, 1.0, 0.3566], ["Si", 0.6667, 0.3333, 0.3566], ["Si", 0.8333, 0.6667, 0.3566], ["Si", 0.8333, 0.1667, 0.3566], ["C", 0.1667, 0.6667, 0.3436], ["C", 0.3333, 0.0, 0.3436], ["C", 0.1667, 0.1667, 0.3436], ["C", 0.3333, 0.5, 0.3436], ["C", 0.5, 0.8333, 0.3436], ["C", 0.5, 0.3333, 0.3436], ["C", 0.6667, 0.6667, 0.3436], ["C", 0.8333, 0.0, 0.3436], ["C", 0.6667, 0.1667, 0.3436], ["C", 0.8333, 0.5, 0.3436], ["C", 0.0, 0.8333, 0.3436], ["C", 0.0, 0.3333, 0.3436], ["H", 0.1667, 0.6667, 0.3216], ["H", 0.3333, 0.0, 0.3216], ["H", 0.1667, 0.1667, 0.3216], ["H", 0.3333, 0.5, 0.3216], ["H", 0.5, 0.8333, 0.3216], ["H", 0.5, 0.3333, 0.3216], ["H", 0.6667, 0.6667, 0.3216], ["H", 0.8333, 0.0, 0.3216], ["H", 0.6667, 0.1667, 0.3216], ["H", 0.8333, 0.5, 0.3216], ["H", 0.0, 0.8333, 0.3216], ["H", 0.0, 0.3333, 0.3216], ["Si", 0.9983, 0.5003, 0.999], ["Si", 0.1602, 0.8322, 0.9986], ["Si", 0.0048, 0.0034, 0.9995], ["Si", 0.1665, 0.3391, 0.0011], ["Si", 0.3307, 0.6661, 0.0002], ["Si", 0.3336, 0.1656, 0.0104], ["Si", 0.4943, 0.493, 0.9987], ["Si", 0.6633, 0.8326, 0.9982], ["Si", 0.4945, 0.9984, 0.9991], ["Si", 0.6644, 0.327, 0.9983], ["Si", 0.8302, 0.666, 0.9982], ["Si", 0.8312, 0.1649, 0.9983], ["C", 0.1639, 0.6675, 0.0126], ["C", 0.3279, 0.9958, 0.0137], ["C", 0.168, 0.1709, 0.014], ["C", 0.3338, 0.5011, 0.0135], ["C", 0.4984, 0.8334, 0.0125], ["C", 0.5017, 0.3325, 0.0137], ["C", 0.6619, 0.6637, 0.0115], ["C", 0.8336, 0.9993, 0.0117], ["C", 0.6646, 0.1631, 0.0124], ["C", 0.8302, 0.4983, 0.0118], ["C", 0.9969, 0.8332, 0.0126], ["C", 0.9967, 0.3326, 0.0127], ["Si", 0.1655, 0.6665, 0.0514], ["Si", 0.3324, 0.9978, 0.0528], ["Si", 0.1657, 0.1673, 0.0531], ["Si", 0.3339, 0.5011, 0.0518], ["Si", 0.5005, 0.8335, 0.0513], ["Si", 0.502, 0.3348, 0.0527], ["Si", 0.6658, 0.6666, 0.0508], ["Si", 0.8326, 0.9993, 0.051], ["Si", 0.6672, 0.1661, 0.0512], ["Si", 0.8331, 0.4998, 0.0509], ["Si", 0.9987, 0.8324, 0.0513], ["Si", 0.9989, 0.3335, 0.0515], ["C", 0.1667, 0.5, 0.0646], ["C", 0.3333, 0.8333, 0.0646], ["C", 0.1667, 1.0, 0.0646], ["C", 0.3333, 0.3333, 0.0646], ["C", 0.5, 0.6667, 0.0646], ["C", 0.5, 0.1667, 0.0646], ["C", 0.6667, 0.5, 0.0646], ["C", 0.8333, 0.8333, 0.0646], ["C", 0.6667, 1.0, 0.0646], ["C", 0.8333, 0.3333, 0.0646], ["C", 0.0, 0.6667, 0.0646], ["C", 0.0, 0.1667, 0.0646], ["Si", 0.1667, 0.5, 0.1036], ["Si", 0.3333, 0.8333, 0.1036], ["Si", 0.1667, 1.0, 0.1036], ["Si", 0.3333, 0.3333, 0.1036], ["Si", 0.5, 0.6667, 0.1036], ["Si", 0.5, 0.1667, 0.1036], ["Si", 0.6667, 0.5, 0.1036], ["Si", 0.8333, 0.8333, 0.1036], ["Si", 0.6667, 1.0, 0.1036], ["Si", 0.8333, 0.3333, 0.1036], ["Si", 0.0, 0.6667, 0.1036], ["Si", 0.0, 0.1667, 0.1036], ["C", 0.1667, 0.6667, 0.1166], ["C", 0.3333, 0.0, 0.1166], ["C", 0.1667, 0.1667, 0.1166], ["C", 0.3333, 0.5, 0.1166], ["C", 0.5, 0.8333, 0.1166], ["C", 0.5, 0.3333, 0.1166], ["C", 0.6667, 0.6667, 0.1166], ["C", 0.8333, 0.0, 0.1166], ["C", 0.6667, 0.1667, 0.1166], ["C", 0.8333, 0.5, 0.1166], ["C", 0.0, 0.8333, 0.1166], ["C", 0.0, 0.3333, 0.1166], ["Si", 0.1667, 0.6667, 0.1554], ["Si", 0.3333, 0.0, 0.1554], ["Si", 0.1667, 0.1667, 0.1554], ["Si", 0.3333, 0.5, 0.1554], ["Si", 0.5, 0.8333, 0.1554], ["Si", 0.5, 0.3333, 0.1554], ["Si", 0.6667, 0.6667, 0.1554], ["Si", 0.8333, 0.0, 0.1554], ["Si", 0.6667, 0.1667, 0.1554], ["Si", 0.8333, 0.5, 0.1554], ["Si", 0.0, 0.8333, 0.1554], ["Si", 0.0, 0.3333, 0.1554], ["C", 1.0, 0.5, 0.1682], ["C", 0.1667, 0.8333, 0.1682], ["C", 0.0, 0.0, 0.1682], ["C", 0.1667, 0.3333, 0.1682], ["C", 0.3333, 0.6667, 0.1682], ["C", 0.3333, 0.1667, 0.1682], ["C", 0.5, 0.5, 0.1682], ["C", 0.6667, 0.8333, 0.1682], ["C", 0.5, 1.0, 0.1682], ["C", 0.6667, 0.3333, 0.1682], ["C", 0.8333, 0.6667, 0.1682], ["C", 0.8333, 0.1667, 0.1682], ["Si", 1.0, 0.5, 0.2072], ["Si", 0.1667, 0.8333, 0.2072], ["Si", 0.0, 0.0, 0.2072], ["Si", 0.1667, 0.3333, 0.2072], ["Si", 0.3333, 0.6667, 0.2072], ["Si", 0.3333, 0.1667, 0.2072], ["Si", 0.5, 0.5, 0.2072], ["Si", 0.6667, 0.8333, 0.2072], ["Si", 0.5, 1.0, 0.2072], ["Si", 0.6667, 0.3333, 0.2072], ["Si", 0.8333, 0.6667, 0.2072], ["Si", 0.8333, 0.1667, 0.2072], ["C", 0.1667, 0.6667, 0.2202], ["C", 0.3333, 0.0, 0.2202], ["C", 0.1667, 0.1667, 0.2202], ["C", 0.3333, 0.5, 0.2202], ["C", 0.5, 0.8333, 0.2202], ["C", 0.5, 0.3333, 0.2202], ["C", 0.6667, 0.6667, 0.2202], ["C", 0.8333, 0.0, 0.2202], ["C", 0.6667, 0.1667, 0.2202], ["C", 0.8333, 0.5, 0.2202], ["C", 0.0, 0.8333, 0.2202], ["C", 0.0, 0.3333, 0.2202], ["H", 0.1667, 0.6667, 0.2422], ["H", 0.3333, 0.0, 0.2422], ["H", 0.1667, 0.1667, 0.2422], ["H", 0.3333, 0.5, 0.2422], ["H", 0.5, 0.8333, 0.2422], ["H", 0.5, 0.3333, 0.2422], ["H", 0.6667, 0.6667, 0.2422], ["H", 0.8333, 0.0, 0.2422], ["H", 0.6667, 0.1667, 0.2422], ["H", 0.8333, 0.5, 0.2422], ["H", 0.0, 0.8333, 0.2422], ["H", 0.0, 0.3333, 0.2422], ["O", 0.6496, 0.1307, 0.8143], ["Sr", 0.8665, 0.8695, 0.9373], ["Dy", 0.6414, 0.3337, 0.8052], ["O", 0.6652, 0.7833, 0.668], ["O", 0.6681, 0.3736, 0.7626], ["O", 0.3583, 0.6553, 0.7892], ["O", 0.9973, 0.0325, 0.8465], ["Sr", 0.3414, 0.6787, 0.8639], ["O", 0.5947, 0.8243, 0.8445], ["Sr", 0.941, 0.6732, 0.6248], ["Dy", 0.7975, 0.287, 0.6264], ["Sr", 0.0004, 0.0183, 0.7495], ["O", 0.3834, 0.7747, 0.9099], ["O", 0.1601, 0.8375, 0.9654], ["Sr", 0.2749, 0.2666, 0.8144], ["Sr", 0.403, 0.9179, 0.8033], ["O", 0.0306, 0.5135, 0.7553], ["O", 0.1647, 0.3971, 0.7038], ["Dy", 0.4486, 0.2116, 0.7449], ["O", 0.3849, 0.1495, 0.6658], ["O", 0.9377, 0.3075, 0.8475], ["Dy", 0.0126, 0.3236, 0.9383], ["Sr", 0.5039, 0.657, 0.6289], ["O", 0.817, 0.0636, 0.8956], ["Sr", 0.8681, 0.0963, 0.8116], ["O", 0.8746, 0.8365, 0.7894], ["O", 0.5289, 0.4424, 0.82], ["Sr", 0.5706, 0.4909, 0.8688], ["O", 0.8332, 0.7005, 0.8573], ["Dy", 0.9782, 0.7887, 0.8246], ["O", 0.4745, 0.4588, 0.9661], ["O", 0.1392, 0.2536, 0.9138], ["O", 0.5191, 0.0171, 0.5985], ["Sr", 0.7817, 0.4797, 0.9334], ["O", 0.5211, 0.5106, 0.5963], ["O", 0.6758, 0.8229, 0.5974], ["Sr", 0.927, 0.5207, 0.8663], ["O", 0.0039, 0.5004, 0.9652], ["O", 0.98, 0.4958, 0.5995], ["O", 0.6604, 0.8359, 0.9644], ["O", 0.1687, 0.3388, 0.9679], ["O", 0.1278, 0.7324, 0.6597], ["Sr", 0.1438, 0.9406, 0.6892], ["O", 0.5222, 0.3831, 0.7084], ["O", 0.6488, 0.3146, 0.9656], ["O", 0.0776, 0.1088, 0.6692], ["O", 0.9449, 0.7451, 0.7171], ["Sr", 0.583, 0.6783, 0.8041], ["Sr", 0.618, 0.0021, 0.9341], ["Dy", 0.1523, 0.1998, 0.6262], ["Sr", 0.8006, 0.9844, 0.6327], ["O", 0.8297, 0.1593, 0.5965], ["O", 0.2779, 0.4141, 0.8567], ["Dy", 0.774, 0.8653, 0.871], ["Sr", 0.8105, 0.2583, 0.7473], ["Sr", 0.0465, 0.5802, 0.7031], ["Dy", 0.6198, 0.2521, 0.6858], ["Sr", 0.3361, 0.9516, 0.6293], ["Dy", 0.1975, 0.7011, 0.938], ["Sr", 0.2753, 0.2115, 0.947], ["Sr", 0.0902, 0.5182, 0.8057], ["O", 0.847, 0.3466, 0.7023], ["O", 0.0402, 0.0299, 0.9671], ["O", 0.8746, 0.5475, 0.8112], ["O", 0.1463, 0.8232, 0.598], ["O", 0.4681, 0.9941, 0.9669], ["O", 0.3313, 0.4037, 0.6484], ["Sr", 0.8749, 0.6187, 0.7614], ["O", 0.8331, 0.1655, 0.9644], ["O", 0.3953, 0.1469, 0.7892], ["O", 0.5488, 0.1069, 0.7235], ["O", 0.8309, 0.6718, 0.9649], ["O", 0.316, 0.1612, 0.5997], ["O", 0.9864, 0.2836, 0.644], ["Sr", 0.2199, 0.4594, 0.7519], ["O", 0.8428, 0.0692, 0.7228], ["O", 0.6879, 0.1134, 0.662], ["O", 0.176, 0.7568, 0.8327], ["Dy", 0.0686, 0.2381, 0.8717], ["O", 0.2326, 0.1362, 0.7261], ["Sr", 0.5089, 0.3415, 0.6276], ["Sr", 0.1669, 0.5227, 0.6319], ["Dy", 0.958, 0.2238, 0.6875], ["O", 0.337, 0.6794, 0.599], ["O", 0.9976, 0.0055, 0.5999], ["Sr", 0.6173, 0.9328, 0.7], ["O", 0.676, 0.703, 0.9036], ["O", 0.1703, 0.3547, 0.5967], ["O", 0.6871, 0.36, 0.8841], ["O", 0.0356, 0.5139, 0.911], ["O", 0.324, 0.6587, 0.9669], ["O", 0.7402, 0.4456, 0.6544], ["Dy", 0.3039, 0.2974, 0.6888], ["Sr", 0.691, 0.1533, 0.8646], ["O", 0.0747, 0.2485, 0.783], ["Sr", 0.4807, 0.6316, 0.9353], ["Sr", 0.721, 0.6182, 0.6902], ["O", 0.678, 0.3413, 0.5964]]}, "structure_after_r2scan": {"lattice_angstrom": [[9.228, 5.328, 0.0], [-9.228, 5.328, 0.0], [0.0, 0.0, 48.609]], "sites_fractional": [["Si", 0.001, 0.5014, 0.5651], ["Si", 0.1688, 0.8332, 0.5647], ["Si", 1.0, 0.0051, 0.5663], ["Si", 0.1696, 0.3409, 0.5635], ["Si", 0.339, 0.672, 0.5651], ["Si", 0.3309, 0.166, 0.5657], ["Si", 0.5028, 0.5008, 0.5635], ["Si", 0.6703, 0.8356, 0.5643], ["Si", 0.5069, 0.0036, 0.5655], ["Si", 0.6663, 0.3315, 0.5632], ["Si", 0.8325, 0.6683, 0.5552], ["Si", 0.8337, 0.1671, 0.5633], ["C", 0.1677, 0.6667, 0.5518], ["C", 0.3349, 0.0011, 0.5522], ["C", 0.1665, 0.1688, 0.552], ["C", 0.3377, 0.5047, 0.5508], ["C", 0.504, 0.8363, 0.5513], ["C", 0.4989, 0.3315, 0.5513], ["C", 0.6665, 0.6683, 0.5496], ["C", 0.8357, 0.0012, 0.5511], ["C", 0.6688, 0.1684, 0.5502], ["C", 0.8347, 0.5012, 0.5508], ["C", 0.0016, 0.8373, 0.5519], ["C", 0.0003, 0.3365, 0.551], ["Si", 0.1675, 0.6663, 0.5127], ["Si", 0.3343, 0.0002, 0.513], ["Si", 0.1663, 0.167, 0.5128], ["Si", 0.334, 0.5008, 0.5123], ["Si", 0.5007, 0.8343, 0.5126], ["Si", 0.4985, 0.3316, 0.5124], ["Si", 0.6656, 0.6669, 0.5109], ["Si", 0.8339, 0.0006, 0.5124], ["Si", 0.6661, 0.166, 0.512], ["Si", 0.8336, 0.4993, 0.5112], ["Si", 0.0008, 0.8351, 0.5116], ["Si", 0.0003, 0.3343, 0.5123], ["C", 0.1667, 0.5, 0.4991], ["C", 0.3333, 0.8333, 0.4991], ["C", 0.1667, 1.0, 0.4991], ["C", 0.3333, 0.3333, 0.4991], ["C", 0.5, 0.6667, 0.4991], ["C", 0.5, 0.1667, 0.4991], ["C", 0.6667, 0.5, 0.4991], ["C", 0.8333, 0.8333, 0.4991], ["C", 0.6667, 1.0, 0.4991], ["C", 0.8333, 0.3333, 0.4991], ["C", 0.0, 0.6667, 0.4991], ["C", 0.0, 0.1667, 0.4991], ["Si", 0.1667, 0.5, 0.4602], ["Si", 0.3333, 0.8333, 0.4602], ["Si", 0.1667, 1.0, 0.4602], ["Si", 0.3333, 0.3333, 0.4602], ["Si", 0.5, 0.6667, 0.4602], ["Si", 0.5, 0.1667, 0.4602], ["Si", 0.6667, 0.5, 0.4602], ["Si", 0.8333, 0.8333, 0.4602], ["Si", 0.6667, 1.0, 0.4602], ["Si", 0.8333, 0.3333, 0.4602], ["Si", 0.0, 0.6667, 0.4602], ["Si", 0.0, 0.1667, 0.4602], ["C", 0.1667, 0.6667, 0.4472], ["C", 0.3333, 0.0, 0.4472], ["C", 0.1667, 0.1667, 0.4472], ["C", 0.3333, 0.5, 0.4472], ["C", 0.5, 0.8333, 0.4472], ["C", 0.5, 0.3333, 0.4472], ["C", 0.6667, 0.6667, 0.4472], ["C", 0.8333, 0.0, 0.4472], ["C", 0.6667, 0.1667, 0.4472], ["C", 0.8333, 0.5, 0.4472], ["C", 0.0, 0.8333, 0.4472], ["C", 0.0, 0.3333, 0.4472], ["Si", 0.1667, 0.6667, 0.4084], ["Si", 0.3333, 0.0, 0.4084], ["Si", 0.1667, 0.1667, 0.4084], ["Si", 0.3333, 0.5, 0.4084], ["Si", 0.5, 0.8333, 0.4084], ["Si", 0.5, 0.3333, 0.4084], ["Si", 0.6667, 0.6667, 0.4084], ["Si", 0.8333, 0.0, 0.4084], ["Si", 0.6667, 0.1667, 0.4084], ["Si", 0.8333, 0.5, 0.4084], ["Si", 0.0, 0.8333, 0.4084], ["Si", 0.0, 0.3333, 0.4084], ["C", 1.0, 0.5, 0.3955], ["C", 0.1667, 0.8333, 0.3955], ["C", 0.0, 0.0, 0.3955], ["C", 0.1667, 0.3333, 0.3955], ["C", 0.3333, 0.6667, 0.3955], ["C", 0.3333, 0.1667, 0.3955], ["C", 0.5, 0.5, 0.3955], ["C", 0.6667, 0.8333, 0.3955], ["C", 0.5, 1.0, 0.3955], ["C", 0.6667, 0.3333, 0.3955], ["C", 0.8333, 0.6667, 0.3955], ["C", 0.8333, 0.1667, 0.3955], ["Si", 1.0, 0.5, 0.3566], ["Si", 0.1667, 0.8333, 0.3566], ["Si", 0.0, 0.0, 0.3566], ["Si", 0.1667, 0.3333, 0.3566], ["Si", 0.3333, 0.6667, 0.3566], ["Si", 0.3333, 0.1667, 0.3566], ["Si", 0.5, 0.5, 0.3566], ["Si", 0.6667, 0.8333, 0.3566], ["Si", 0.5, 1.0, 0.3566], ["Si", 0.6667, 0.3333, 0.3566], ["Si", 0.8333, 0.6667, 0.3566], ["Si", 0.8333, 0.1667, 0.3566], ["C", 0.1667, 0.6667, 0.3436], ["C", 0.3333, 0.0, 0.3436], ["C", 0.1667, 0.1667, 0.3436], ["C", 0.3333, 0.5, 0.3436], ["C", 0.5, 0.8333, 0.3436], ["C", 0.5, 0.3333, 0.3436], ["C", 0.6667, 0.6667, 0.3436], ["C", 0.8333, 0.0, 0.3436], ["C", 0.6667, 0.1667, 0.3436], ["C", 0.8333, 0.5, 0.3436], ["C", 0.0, 0.8333, 0.3436], ["C", 0.0, 0.3333, 0.3436], ["H", 0.1667, 0.6667, 0.3216], ["H", 0.3333, 0.0, 0.3216], ["H", 0.1667, 0.1667, 0.3216], ["H", 0.3333, 0.5, 0.3216], ["H", 0.5, 0.8333, 0.3216], ["H", 0.5, 0.3333, 0.3216], ["H", 0.6667, 0.6667, 0.3216], ["H", 0.8333, 0.0, 0.3216], ["H", 0.6667, 0.1667, 0.3216], ["H", 0.8333, 0.5, 0.3216], ["H", 0.0, 0.8333, 0.3216], ["H", 0.0, 0.3333, 0.3216], ["Si", 0.9991, 0.496, 0.9986], ["Si", 0.1592, 0.8299, 0.9981], ["Si", 0.0031, 0.002, 0.9992], ["Si", 0.1666, 0.3362, 0.0012], ["Si", 0.333, 0.6637, 0.0005], ["Si", 0.3331, 0.1633, 0.0105], ["Si", 0.4946, 0.4927, 0.999], ["Si", 0.6646, 0.8299, 0.9984], ["Si", 0.4949, 0.9952, 0.9989], ["Si", 0.6593, 0.3222, 0.9985], ["Si", 0.8285, 0.6606, 0.9983], ["Si", 0.8301, 0.1632, 0.9986], ["C", 0.1646, 0.6654, 0.012], ["C", 0.3278, 0.9936, 0.0132], ["C", 0.1669, 0.1674, 0.0139], ["C", 0.3333, 0.4988, 0.0137], ["C", 0.4995, 0.8313, 0.0125], ["C", 0.5, 0.331, 0.0139], ["C", 0.6628, 0.6618, 0.0116], ["C", 0.833, 0.9978, 0.0117], ["C", 0.6633, 0.1608, 0.0125], ["C", 0.8298, 0.4943, 0.0112], ["C", 0.9955, 0.8306, 0.0119], ["C", 0.9968, 0.3301, 0.0128], ["Si", 0.1655, 0.6661, 0.0511], ["Si", 0.3322, 0.9974, 0.0527], ["Si", 0.1657, 0.1668, 0.0531], ["Si", 0.3338, 0.5007, 0.0519], ["Si", 0.5009, 0.8332, 0.0513], ["Si", 0.5014, 0.3344, 0.0529], ["Si", 0.6658, 0.6662, 0.0509], ["Si", 0.8326, 0.999, 0.0509], ["Si", 0.6669, 0.1655, 0.0512], ["Si", 0.833, 0.4987, 0.0507], ["Si", 0.9983, 0.8319, 0.051], ["Si", 0.9989, 0.3333, 0.0515], ["C", 0.1667, 0.5, 0.0646], ["C", 0.3333, 0.8333, 0.0646], ["C", 0.1667, 1.0, 0.0646], ["C", 0.3333, 0.3333, 0.0646], ["C", 0.5, 0.6667, 0.0646], ["C", 0.5, 0.1667, 0.0646], ["C", 0.6667, 0.5, 0.0646], ["C", 0.8333, 0.8333, 0.0646], ["C", 0.6667, 1.0, 0.0646], ["C", 0.8333, 0.3333, 0.0646], ["C", 0.0, 0.6667, 0.0646], ["C", 0.0, 0.1667, 0.0646], ["Si", 0.1667, 0.5, 0.1036], ["Si", 0.3333, 0.8333, 0.1036], ["Si", 0.1667, 1.0, 0.1036], ["Si", 0.3333, 0.3333, 0.1036], ["Si", 0.5, 0.6667, 0.1036], ["Si", 0.5, 0.1667, 0.1036], ["Si", 0.6667, 0.5, 0.1036], ["Si", 0.8333, 0.8333, 0.1036], ["Si", 0.6667, 1.0, 0.1036], ["Si", 0.8333, 0.3333, 0.1036], ["Si", 0.0, 0.6667, 0.1036], ["Si", 0.0, 0.1667, 0.1036], ["C", 0.1667, 0.6667, 0.1166], ["C", 0.3333, 0.0, 0.1166], ["C", 0.1667, 0.1667, 0.1166], ["C", 0.3333, 0.5, 0.1166], ["C", 0.5, 0.8333, 0.1166], ["C", 0.5, 0.3333, 0.1166], ["C", 0.6667, 0.6667, 0.1166], ["C", 0.8333, 0.0, 0.1166], ["C", 0.6667, 0.1667, 0.1166], ["C", 0.8333, 0.5, 0.1166], ["C", 0.0, 0.8333, 0.1166], ["C", 0.0, 0.3333, 0.1166], ["Si", 0.1667, 0.6667, 0.1554], ["Si", 0.3333, 0.0, 0.1554], ["Si", 0.1667, 0.1667, 0.1554], ["Si", 0.3333, 0.5, 0.1554], ["Si", 0.5, 0.8333, 0.1554], ["Si", 0.5, 0.3333, 0.1554], ["Si", 0.6667, 0.6667, 0.1554], ["Si", 0.8333, 0.0, 0.1554], ["Si", 0.6667, 0.1667, 0.1554], ["Si", 0.8333, 0.5, 0.1554], ["Si", 0.0, 0.8333, 0.1554], ["Si", 0.0, 0.3333, 0.1554], ["C", 1.0, 0.5, 0.1682], ["C", 0.1667, 0.8333, 0.1682], ["C", 0.0, 0.0, 0.1682], ["C", 0.1667, 0.3333, 0.1682], ["C", 0.3333, 0.6667, 0.1682], ["C", 0.3333, 0.1667, 0.1682], ["C", 0.5, 0.5, 0.1682], ["C", 0.6667, 0.8333, 0.1682], ["C", 0.5, 1.0, 0.1682], ["C", 0.6667, 0.3333, 0.1682], ["C", 0.8333, 0.6667, 0.1682], ["C", 0.8333, 0.1667, 0.1682], ["Si", 1.0, 0.5, 0.2072], ["Si", 0.1667, 0.8333, 0.2072], ["Si", 0.0, 0.0, 0.2072], ["Si", 0.1667, 0.3333, 0.2072], ["Si", 0.3333, 0.6667, 0.2072], ["Si", 0.3333, 0.1667, 0.2072], ["Si", 0.5, 0.5, 0.2072], ["Si", 0.6667, 0.8333, 0.2072], ["Si", 0.5, 1.0, 0.2072], ["Si", 0.6667, 0.3333, 0.2072], ["Si", 0.8333, 0.6667, 0.2072], ["Si", 0.8333, 0.1667, 0.2072], ["C", 0.1667, 0.6667, 0.2202], ["C", 0.3333, 0.0, 0.2202], ["C", 0.1667, 0.1667, 0.2202], ["C", 0.3333, 0.5, 0.2202], ["C", 0.5, 0.8333, 0.2202], ["C", 0.5, 0.3333, 0.2202], ["C", 0.6667, 0.6667, 0.2202], ["C", 0.8333, 0.0, 0.2202], ["C", 0.6667, 0.1667, 0.2202], ["C", 0.8333, 0.5, 0.2202], ["C", 0.0, 0.8333, 0.2202], ["C", 0.0, 0.3333, 0.2202], ["H", 0.1667, 0.6667, 0.2422], ["H", 0.3333, 0.0, 0.2422], ["H", 0.1667, 0.1667, 0.2422], ["H", 0.3333, 0.5, 0.2422], ["H", 0.5, 0.8333, 0.2422], ["H", 0.5, 0.3333, 0.2422], ["H", 0.6667, 0.6667, 0.2422], ["H", 0.8333, 0.0, 0.2422], ["H", 0.6667, 0.1667, 0.2422], ["H", 0.8333, 0.5, 0.2422], ["H", 0.0, 0.8333, 0.2422], ["H", 0.0, 0.3333, 0.2422], ["O", 0.6984, 0.198, 0.8154], ["Sr", 0.8703, 0.8524, 0.9385], ["Dy", 0.6852, 0.394, 0.8049], ["O", 0.6773, 0.7967, 0.6687], ["O", 0.7135, 0.4252, 0.7621], ["O", 0.4136, 0.7155, 0.7876], ["O", 0.0558, 0.134, 0.8499], ["Sr", 0.4426, 0.751, 0.8674], ["O", 0.6878, 0.9179, 0.842], ["Sr", 0.9527, 0.6872, 0.6243], ["Dy", 0.8142, 0.3011, 0.6258], ["Sr", 0.052, 0.0827, 0.7529], ["O", 0.3862, 0.7865, 0.9112], ["O", 0.1552, 0.8317, 0.9646], ["Sr", 0.3253, 0.3288, 0.8175], ["Sr", 0.4545, 0.9839, 0.8028], ["O", 0.0718, 0.5555, 0.7555], ["O", 0.1905, 0.4108, 0.7054], ["Dy", 0.4897, 0.2552, 0.7452], ["O", 0.4118, 0.165, 0.6671], ["O", 0.9994, 0.3895, 0.8463], ["Dy", 0.0153, 0.3013, 0.9373], ["Sr", 0.5121, 0.6624, 0.6286], ["O", 0.8575, 0.1371, 0.8996], ["Sr", 0.9226, 0.1733, 0.8147], ["O", 0.9265, 0.8863, 0.789], ["O", 0.583, 0.5144, 0.8199], ["Sr", 0.641, 0.5716, 0.8682], ["O", 0.9073, 0.7842, 0.8629], ["Dy", 0.0217, 0.834, 0.8244], ["O", 0.4789, 0.4633, 0.9662], ["O", 0.1798, 0.273, 0.9142], ["O", 0.522, 0.0131, 0.5984], ["Sr", 0.7988, 0.4617, 0.9368], ["O", 0.5255, 0.5135, 0.5962], ["O", 0.6823, 0.8238, 0.5972], ["Sr", 0.9909, 0.5884, 0.8698], ["O", 0.0075, 0.4924, 0.9646], ["O", 0.9841, 0.5001, 0.5994], ["O", 0.6653, 0.8287, 0.9644], ["O", 0.1712, 0.3337, 0.9682], ["O", 0.1472, 0.7458, 0.6588], ["Sr", 0.1694, 0.9597, 0.6905], ["O", 0.5474, 0.4064, 0.7083], ["O", 0.6331, 0.3038, 0.9658], ["O", 0.1031, 0.1259, 0.6708], ["O", 0.9709, 0.7547, 0.7145], ["Sr", 0.6442, 0.7508, 0.8027], ["Sr", 0.6271, 0.995, 0.9346], ["Dy", 0.1597, 0.2083, 0.6261], ["Sr", 0.8035, 0.9914, 0.6315], ["O", 0.8334, 0.1644, 0.5965], ["O", 0.3512, 0.4924, 0.8606], ["Dy", 0.8461, 0.9552, 0.8728], ["Sr", 0.845, 0.2977, 0.7472], ["Sr", 0.0757, 0.6015, 0.7022], ["Dy", 0.6443, 0.2699, 0.6856], ["Sr", 0.3424, 0.9614, 0.6286], ["Dy", 0.2043, 0.6942, 0.9398], ["Sr", 0.2886, 0.213, 0.9494], ["Sr", 0.1428, 0.5844, 0.8063], ["O", 0.8766, 0.3704, 0.7015], ["O", 0.0338, 0.0297, 0.9664], ["O", 0.9183, 0.6063, 0.8127], ["O", 0.1533, 0.8263, 0.5978], ["O", 0.4695, 0.9845, 0.9665], ["O", 0.3432, 0.41, 0.6483], ["Sr", 0.9221, 0.6683, 0.7607], ["O", 0.8303, 0.1654, 0.9648], ["O", 0.4467, 0.2141, 0.791], ["O", 0.5856, 0.1411, 0.7261], ["O", 0.8257, 0.6565, 0.9646], ["O", 0.3209, 0.165, 0.5998], ["O", 0.0031, 0.291, 0.6438], ["Sr", 0.2629, 0.5051, 0.7524], ["O", 0.8745, 0.0999, 0.7246], ["O", 0.7118, 0.1301, 0.6633], ["O", 0.225, 0.8267, 0.8279], ["Dy", 0.135, 0.3365, 0.8753], ["O", 0.269, 0.156, 0.727], ["Sr", 0.518, 0.3459, 0.6271], ["Sr", 0.1762, 0.533, 0.6306], ["Dy", 0.9838, 0.2428, 0.6877], ["O", 0.3449, 0.6806, 0.5984], ["O", 0.0024, 0.0086, 0.6004], ["Sr", 0.6497, 0.9576, 0.7014], ["O", 0.6768, 0.7779, 0.8991], ["O", 0.1732, 0.3586, 0.5965], ["O", 0.7452, 0.4334, 0.8844], ["O", 0.0674, 0.4963, 0.9091], ["O", 0.3327, 0.6547, 0.9669], ["O", 0.7534, 0.4561, 0.6538], ["Dy", 0.3265, 0.3114, 0.6888], ["Sr", 0.754, 0.2321, 0.8657], ["O", 0.1321, 0.3039, 0.784], ["Sr", 0.4823, 0.6279, 0.9346], ["Sr", 0.744, 0.6332, 0.6894], ["O", 0.682, 0.3388, 0.5963]]}, "definitions": "The barrier for holes is the channel's valence edge less the insulator's, and that for electrons is the insulator's conduction edge less the channel's. By our own rule, the glass's valence edge passes over one filled level for every 20 anions, which in oxides usually puts it 0.2 to 0.7 eV under the highest, and with nitrogen can put it further. Its conduction edge passes over up to as many empty levels that are spread over fewer than ten atoms.", "run_times": ["r²SCAN and HSE06 on the channel's crystal in our DFT code (8 atoms): 8 s on 16 vCPUs (Intel Xeon).", "melt, quench and vibrations of the glass with PET-MAD, 6 runs (99 atoms): 1,023 to 1,718 s each on 4 vCPUs (AMD EPYC, Intel Xeon).", "r²SCAN relaxation of the glass in our DFT code, 6 runs (99 atoms): 193 to 732 s each on 16 vCPUs (Intel Xeon).", "levels of the glass in our DFT code, once with HSE06 and twice with dielectric-dependent PBE0, 6 runs (99 atoms): 386 to 774 s each on 16 vCPUs (Intel Xeon).", "melt and quench of the insulator on the channel with PET-MAD, 10 runs (266 atoms): 565 to 1,696 s each on 16 vCPUs (AMD EPYC, Intel Xeon).", "r²SCAN relaxation of the stack in our DFT code, 10 runs (362 atoms): 234 to 939 s each on 16 vCPUs (AMD EPYC, Intel Xeon)."]}